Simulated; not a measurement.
{"formula": "SrAuCrTe3", "space_group": "P2_1/m", "property": "Mössbauer parameters", "of": {"nucleus": "197Au"}, "method": {"name": "r²SCAN+rVV10", "program": "dft", "known_error": "Those of linear gold(I) were 11 to 38% too small, and those of square-planar gold(III) up to 1.9 mm/s off, most of all where the measured one is near zero. These runs use the DFT code's usual PAW data, as the ground state did."}, "notes": ["The hyperfine field rests on the calculated magnetic order, leaves out its orbital and dipolar parts, which can be as large, and isn't given as a value. It has hardly been tested at this nucleus, and may be several times off.", "Spin–orbit coupling is left out, which can move the gradients at and beside Au and Te. In our tests it moved some heavy elements' by next to nothing, and Bi's in Bi₂Se₃ by over half.", "The gradients are those of the magnetic state, whose order, uneven filling of the orbitals or slight distortion can give a site a gradient or an asymmetry that the structure's symmetry forbids.", "The remaining notes are on the crystal's structure and ground state.", "r²SCAN+rVV10 can give a metal moments that are too large, or that the real one lacks, and can choose the wrong order."], "caution": "The crystal's structure or ground state is in some doubt; see the notes after the results.", "values": {"sites": {"Au": {"isomer_shift_mm_per_s": null, "quadrupole_splitting_mm_per_s": 0.76, "Vzz_1e21_V_per_m2": 6.73, "asymmetry": 0.61, "Vzz_axis": "at 84° to its shortest bond (to Te)", "contact_hyperfine_field_T": null}}}, "structure": {"cell": {"a": 8.181, "b": 4.237, "c": 9.631, "beta": 101.91}, "sites": [["Sr", "2e", 0.1875, 0.25, 0.2715], ["Au", "2e", 0.0734, 0.25, 0.5857], ["Cr", "2e", 0.662, 0.25, 0.1511], ["Te", "2e", 0.1204, 0.25, 0.8788], ["Te", "2e", 0.5629, 0.25, 0.8607], ["Te", "2e", 0.7082, 0.25, 0.4509]], "relaxed_in": "r²SCAN+rVV10", "starting_structure": "a calculated one from the Open Quantum Materials Database"}, "ground_state": {"method": "r²SCAN+rVV10", "program": "dft", "energy_above_hull_meV_per_atom": 85, "magnetic_order": "antiferromagnetic"}, "notes_on_the_results": {"notes": ["The parameters are for atoms at rest. Velocities are for the γ ray of 77.3 keV. The splitting has the sign of eQVzz, for the ground level's tabulated quadrupole moment Q of +547 mb (Stone, IAEA, INDC(NDS)-0833, 2021).", "At Au the isomer shift comes out as −0.39 mm/s.", "At Au the calculation gives a contact hyperfine field of size 13.0 T.", "By Löwdin's projections in the DFT code, Au's d orbitals hold 9.75 electrons, and dxy + dx²−y² − (dxz + dyz)/2 − dz² is +0.01, with z along the axis of Vzz. These counts move charge from anions to cations, so they compare only between sites with like neighbours, and to about 0.03 electron. A positive imbalance makes Vzz more positive, but uneven p orbitals, which aren't counted, often outweigh it.", "The isomer shift is against a source in Pt, from the density at the nucleus by a straight line that is fitted to the measured shifts of 12 sites. It misses those by nearly a fifth of their range, so the shift isn't given as a value.", "The remaining notes are on the crystal's structure and ground state.", "The ground state's bands, in r²SCAN+rVV10, touch or overlap only slightly, and that functional can close a real gap."]}, "run_times": {"this_property": ["r²SCAN+rVV10 single point with electric field gradients (24 atoms, 308 k-points, spin-polarised): 2.1 min on 16 vCPUs (Intel Xeon).", "r²SCAN+rVV10 single point with electric field gradients on a coarser k-mesh as a check (24 atoms, 140 k-points, spin-polarised): 2.5 min on 16 vCPUs (Intel Xeon).", "r²SCAN+rVV10 single point (24 atoms, 144 k-points, spin-polarised): 3.1 min on 16 vCPUs (AMD EPYC).", "Together these used 2.1 vCPU-hours."]}}